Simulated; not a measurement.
{"formula": "AgScSnS3", "space_group": "Cmcm", "property": "band gap under pressure", "method": {"name": "r²SCAN, from cells of slightly less and more volume with the shape and atoms relaxed, at 0 K", "program": "dft", "known_error": "In our tests of r²SCAN on nine mostly stiff crystals without moments, the gap's dE/d ln V was on average 1.0 eV from the measured one and its dE/dP 7 meV per GPa, though a soft crystal's error per GPa can be many times that."}, "notes": ["The slopes leave out spin–orbit coupling, which can change them.", "The remaining notes are on the crystal's structure and ground state.", "r²SCAN puts Cu's and Ag's filled d levels too high, so such a compound's gap is typically 0.6 to 1.1 eV too narrow, and can close."], "values": {"gap_slope_with_pressure_meV_per_GPa": -156, "gap_slope_with_log_volume_eV": 5.94, "least_direct_gap_slope_with_log_volume_eV": 2.66, "hydrostatic_bulk_modulus_GPa": 38.2}, "structure": {"cell": {"a": 3.763, "b": 14.116, "c": 10.175}, "sites": [["Ag", "4c", 0, 0.3369, 0.25], ["Sc", "4a", 0, 0, 0], ["Sn", "4c", 0, 0.6721, 0.25], ["S", "4c", 0, 0.0434, 0.25], ["S", "8f", 0, 0.3758, 0.0192]], "relaxed_in": "r²SCAN", "starting_structure": "a calculated one from the Open Quantum Materials Database"}, "ground_state": {"method": "r²SCAN", "program": "dft", "energy_above_hull_meV_per_atom": 39, "band_gap_eV": 1.17, "band_gap_with_spin_orbit_eV": 1.16, "magnetic_order": "none"}, "notes_on_the_results": {"notes": ["With 2% less and more volume (steps of 0.02 in ln V), and the shape and atoms relaxed, the pressure changes by +0.80 and −0.73 GPa, which is a bulk modulus of 38.2 GPa. Each 1% of volume changes a by 0.23%, b by 0.75% and c by 0.02%.", "The r²SCAN gap changes by −119 meV when squeezed and by +118 meV when stretched, so dE/d ln V is 5.94 eV and dE/dP is −155.7 meV per GPa.", "The least direct gap changes by −52 meV when squeezed and by +55 meV when stretched, so its dE/d ln V is 2.66 eV and its dE/dP is −69.7 meV per GPa."]}, "run_times": {"this_property": ["r²SCAN relaxation in a fixed cell, 6 runs (12 atoms, 144 k-points): from 8 s (4 steps) to 17 s (5 steps) on 16 vCPUs (AMD EPYC), summing to 76 s.", "r²SCAN single point with band energies, 3 runs (12 atoms, 48 k-points): from 13 s (bands at 30 k-points) to 14 s (bands at 28 k-points) on 4 vCPUs (AMD EPYC), summing to 40 s.", "Together these used 23 vCPU-minutes."]}}